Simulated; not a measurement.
{"formula": "TiSn(BO3)2", "space_group": "R-3", "property": "band gap", "method": {"name": "HSE06, without phonons or spin–orbit coupling, but for the values that name the coupling", "program": "dft", "known_error": "In our tests on 25 oxides of early transition metals to which it gave 2 to 4 eV, HSE06 missed the measured gap, mostly an edge of absorption, by 0.4 eV on average, and was usually too wide."}, "notes": ["HSE06's band edges were sought on its k-mesh, at points where the ground state's bands lie at or near their edges, and where its own levels pointed to a narrower gap. So a place that symmetry doesn't fix is usually taken from those bands, and is only rough.", "The change that spin–orbit coupling makes to the gap is from HSE06 made self-consistent with it.", "Coordinates of k are in the reciprocal axes of the conventional cell."], "values": {"band_gap_eV": 3.17, "gap_type": "indirect", "valence_top_at": "near k = (0.28, 0.12, 0.71)", "conduction_bottom_at": "zone-boundary point k = (0.5, 0, 0.5)", "least_direct_gap_eV": 3.24, "least_direct_gap_at": "zone-boundary point k = (0.5, 0, 0.5)", "band_gap_with_spin_orbit_eV": 3.16, "least_direct_gap_with_spin_orbit_eV": 3.23}, "structure": {"cell": {"a": 4.898, "c": 16.073}, "sites": [["Ti", "3a", 0, 0, 0], ["Sn", "3b", 0, 0, 0.5], ["B", "6c", 0, 0, 0.264], ["O", "18f", 0.0266, 0.4233, 0.4048]], "relaxed_in": "r²SCAN", "starting_structure": "a calculated one, made by putting other elements into a structure from the Materials Project or the Crystallography Open Database and relaxing it with the learned potential PET-OMat"}, "ground_state": {"method": "r²SCAN", "program": "dft", "energy_above_hull_meV_per_atom": 66, "band_gap_eV": 2.18, "band_gap_with_spin_orbit_eV": 2.18, "magnetic_order": "none"}, "notes_on_the_results": {"notes": ["At their nearest, the two edges' k-points lie 0.29 Å⁻¹ apart."]}, "run_times": {"this_property": ["HSE06 single point with band energies, 2 runs (10 atoms): 10 s (36 k-points, bands at 3 k-points) and 14 s (98 k-points, bands at 4 k-points) on 16 vCPUs (Intel Xeon).", "HSE06+SOC single point with band energies (10 atoms, 36 k-points, bands at 3 k-points): 29 s on 16 vCPUs (AMD EPYC).", "Together these used 14 vCPU-minutes."]}}